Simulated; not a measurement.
{"formula": "Am(BF4)2", "space_group": "C2/m", "property": "magnetic ground state among collinear orders", "method": {"name": "r²SCAN", "program": "dft", "known_error": "On compounds of Ce, Yb and the actinides in our tests, it told rightly whether a magnet has a net moment or is an antiferromagnet in 29 of 41, and gave moments to 30 of 43 that have no magnetic order."}, "notes": ["The moments are spins alone, and a site's is that within a sphere whose radius is about 0.4 of its atom's shortest bond.", "The values with spin–orbit coupling rest on a further run, with no atom moved and the spins started along c. All the others leave it out.", "Nearly all the compounds of Am from which the hull is built are copies of like elements' compounds, so a missing competing phase is likelier than usual.", "A partly filled 5f shell has several states in r²SCAN, and a calculation can end in one that is up to 0.1 eV per atom above the lowest, with another gap and another ranking of the magnetic orders. In our tests against measurement, r²SCAN bound trivalent americium too weakly, by about 0.8 eV for each Am atom, and tetravalent by 0.4. So it can make americium divalent where it really isn't.", "The moments on americium are the spins alone, without the orbital moment. In trivalent americium, the usual kind, the orbital moment cancels the spin, so americium may really have no moment.", "r²SCAN puts the filled 5f levels of americium too high and the empty ones too low, so the real gap may be much wider than r²SCAN's, as it was by 1.5 to 2 eV in our tests of three dioxides.", "With spin–orbit coupling a gap in r²SCAN is usually too narrow, so it needn't be nearer the real one than the gap without."], "caution": "Some of these results are doubtful; see the notes after them.", "structure": {"cell": {"a": 12.157, "b": 4.922, "c": 4.672, "beta": 111.87}, "sites": [["Am", "2a", 0, 0, 0], ["B", "4i", 0.3474, 0, 0.4011], ["F", "4i", 0.225, 0, 0.3172], ["F", "4i", 0.4031, 0, 0.7274], ["F", "8j", 0.1165, 0.2668, 0.7106]], "relaxed_in": "r²SCAN", "starting_structure": "a guess, made by putting other elements into another crystal's structure, with its cell estimated from like compounds, by learned potentials and a fit to DFT's volumes"}, "values": {"magnetic_order": "ferromagnetic", "kind_of_order_is_decided_in_this_method": false, "net_moment_μB_per_formula_unit": 7.0, "magnetisation_T": 0.63, "site_moments_μB": {"Am": 6.46}, "with_spin_orbit": {"sizes_of_spin_moments_μB": {"Am": 6.31}, "net_spin_moment_μB_per_formula_unit": 6.87}, "without_it_on_the_same_k_points": {"sizes_of_spin_moments_μB": {"Am": 6.46}, "net_spin_moment_μB_per_formula_unit": 7.0}, "list_of_orders": [{"order": "parallel spins", "energy_meV_per_magnetic_atom": 0}, {"order": "spins opposed in none of the Am–Am pairs at 4.67 Å, none at 4.92 Å and all at 6.56 Å", "energy_meV_per_magnetic_atom": 0.2}, {"order": "spins opposed in all of the Am–Am pairs at 4.67 Å, none at 4.92 Å and none at 6.56 Å", "energy_meV_per_magnetic_atom": 0.6}, {"order": "spins opposed in all of the Am–Am pairs at 4.67 Å, none at 4.92 Å and all at 6.56 Å", "energy_meV_per_magnetic_atom": 0.6}]}, "ground_state": {"method": "r²SCAN", "program": "dft", "energy_above_hull_meV_per_atom": 0}, "notes_on_the_results": {"notes": ["By their coarse meshes of k-points, the list's energies can be several meV off.", "The lowest orders that were compared lie within 1 meV per magnetic atom of each other, so in this method the crystal would order only below about 10 K, if at all, unless other pairs of spins couple more strongly.", "The magnetic order is undecided, since the lowest states are too close to rank with confidence. One of them has opposed spins and no net moment, and the values are for another.", "This is the lowest state found from six collinear starts. The list's distances and energies, per Am, are from rougher runs with fewer k-points, on the structure relaxed from parallel spins. With the full k-points, and relaxed only where that promised a gain, the best other state lies 0.1 meV per Am higher. The gap depends on the order: in r²SCAN and on the same k-points, another state, with opposed spins and no net moment, has a gap that is 0.19 eV wider. In the rougher runs, an opposed order at +1.1 meV per Am has a gap in r²SCAN that is 0.32 eV wider than parallel spins'. The list leaves out further states, from +0.7 up."]}}